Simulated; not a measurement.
{"step": "SiIN(C(CH3)(NCH3))(CH3)* → Me-amd* + SiI*", "abbreviations": {"Me-amd": "N,N'-dimethylacetamidinate, C4H9N2"}, "face": "δ-Ni₂Si(100)", "about": "Part of a network of reactions for the thermal atomic layer deposition of Ni2Si on itself. The slab was cut from the crystal at rev-vdW-DF2's lattice (a = 5.016, b = 3.715, c = 7.040 Å), and is 6.9 Å thick, with its lowest 44% of atoms held and Ni outermost. In rev-vdW-DF2 it had the lowest surface energy, by only 1 to 3%, of 57 endings of 9 low-index faces that aren't polar, each in its smallest cell, at chemical potentials midway between those of the film's equilibria with its two neighbouring solids. In rev-vdW-DF2's tests of this slab with Cl, CO and an adatom, a finer k-mesh than the energies' moved an energy of adsorption by up to 0.007 eV (0.5%), a wider cell (where the site was the same) by 0.009 eV (0.7%), and more held layers by 0.07 eV (5.0%), where the percentages are of those energies' mean size. The film is taken to be this form of the crystal, though it may grow in another, or be amorphous.", "method": "Plane-wave PAW DFT in our DFT code. rev-vdW-DF2 made the structures and vibrations, from starts that learned potentials proposed, and r²SCAN+rVV10, optB88-vdW and RPBE are single points on those structures. optB88-vdW is close kin to rev-vdW-DF2, so their agreement shows little, and RPBE has no dispersion, so it binds large fragments too weakly. A star marks what is adsorbed. Each fragment is alone in its cell on a clean face, where a film that grows is crowded and rough. Energies are electronic, with no zero-point energy unless they say so. The slab is Ni48Si24, with its lowest 32 atoms held, in a cell of 1.05 nm² by 25 Å, with a dipole correction. Its k-mesh is 2×2 shifted for structures and 3×3 for energies, which are extrapolated from a Gaussian smearing of 0.2 eV. Each energy had a search for lower electronic states. rev-vdW-DF2's also tested for a magnet, and the other methods have spin only where it found one. Wavenumbers are with the slab held still, so by the reduced mass the stretch of a bond to one of its atoms is too low, by up to about half where that atom is much the lighter. Reactants and products are each at their lowest found, and apart, from runs that aren't among those timed here. Atoms count as bonded within 1.22 times the sum of their covalent radii plus 0.1 Å, and hollows of different stacking aren't told apart.", "search": "The learned potential PET-MAD began 18 scans and 40 guesses with the bonds half made, and refined the lowest, which it also tried at 24 other places. Another learned potential climbed from 32 copies of the lowest tops. DFT tried 2 of the lowest paths, and a lower one may exist. Moves between sites and conformers are taken to be faster than the step. One calculator jumped between all these structures, which is the likely cause of any warning on its trajectory's energy.", "known_errors": ["Against 15 barriers of small molecules on Ru, Rh, Ir and NiAl, derived from measurements (three are those of functionals that match molecular beams, one of them RPBE), the mean absolute error was 0.41 eV (46% of the mean size) in rev-vdW-DF2, 0.50 (55%) in r²SCAN+rVV10, 0.35 (39%) in optB88-vdW and 0.16 (18%) in RPBE. On average rev-vdW-DF2 put the 7 from the gas 0.56 eV (77%) too low, the 5 splittings on the surface 0.29 eV (31%) too low and the 3 recombinations 0.28 eV (22%) too high. In rev-vdW-DF2, 29 differences between them of over 0.2 eV (0.87 on average) were 58% off, and 86% had the right sign. So rev-vdW-DF2 missed our pass mark (0.2 eV and 25%, with differences under 50% off and 85% right in sign). RPBE met it. Trends between faces are barely tested. No measured case had a halogen, a precursor or a large ligand, or was on Mo or a silicide.", "A random 162 steps were searched again on PET-MAD alone, about three times as hard and from another seed. In rev-vdW-DF2 its top was over 0.1 eV lower (about 14% of a typical barrier) in 24, and that much higher in 11. Only 10 of the lower ones were converged saddles that lead to the products, and those were at most 0.5 eV lower.", "As a test of the program alone, VASP made r²SCAN+rVV10 single points on the same structures for 1099 steps of smaller fragments without spin. Its barriers differed from our DFT code's by a mean 0.004 eV (0.6% of their mean size), and by at most 0.03."], "outcome": "The top is a saddle that was converged on DFT's forces, with a negative curvature along its mode. DFT relaxations from its two sides gave the structures before and after it. Those could stop at 0.05 eV/Å, so either may be a shelf and no true minimum.", "top_above_the_reactants_eV": {"rev-vdW-DF2": 0.73, "r²SCAN+rVV10": 0.76, "optB88-vdW": 0.71, "RPBE": 0.54, "range": "0.22 eV, 32% of their mean size (0.05 eV without RPBE)"}, "reaction_energy_eV": {"rev-vdW-DF2": 0.15, "r²SCAN+rVV10": 0.13, "optB88-vdW": 0.21, "RPBE": 0.13, "range": "0.08 eV, 52% of their mean size (0.08 eV without RPBE)", "signs": "agree"}, "rates": {"about": "By transition-state theory, at kT/h over the highest in free energy of the top and the two sides, with no tunnelling, diffusion or count of equivalent paths. Where two fragments meet, a constant is per site, and is to be multiplied by both coverages. The adsorbate's atoms vibrate harmonically on a rigid slab, with imaginary modes and those under 50 cm⁻¹ raised to that, which understates the entropy of what is loosely bound.", "°C": [200, 300, 400], "forward": {"rev-vdW-DF2_zero_point_change_to_the_top_eV": -0.02, "rev-vdW-DF2_prefactor_over_the_top_at_300_°C_per_s": "2.1e+12", "log10_rate_constant_per_s": {"rev-vdW-DF2": [4.8, 6.1, 7.0], "r²SCAN+rVV10": [4.4, 5.8, 6.8], "optB88-vdW": [5.0, 6.3, 7.2], "RPBE": [6.8, 7.8, 8.5], "range": [2.4, 2.0, 1.7], "range_without_RPBE": [0.6, 0.5, 0.4]}}, "backward": {"rev-vdW-DF2_zero_point_change_to_the_top_eV": 0.0, "rev-vdW-DF2_prefactor_over_the_top_at_300_°C_per_s": "1.6e+12", "log10_rate_constant_per_s": {"rev-vdW-DF2": [6.1, 7.1, 7.9], "r²SCAN+rVV10": [5.5, 6.7, 7.5], "optB88-vdW": [6.9, 7.8, 8.5], "RPBE": [7.9, 8.7, 9.2], "range": [2.4, 2.0, 1.7], "range_without_RPBE": [1.4, 1.1, 1.0]}}}, "in_rev-vdW-DF2": {"apart": {"SiIN(C(CH3)(NCH3))(CH3)*": "N to 1 Ni; Si to 3 Ni and 1 Si; I to 2 Ni", "Me-amd*": "N to 1 Ni; N to 1 Si", "SiI*": "Si to 3 Ni and 1 Si; I to 2 Ni"}, "along_the_path": {"before": {"eV_against_the_top_on_the_structures_mesh": -0.52, "parting_N11–Si16_Å": 1.89, "bonded": "N to 1 Ni (×2); Si to 4 Ni and 1 Si"}, "top": {"eV_against_the_top_on_the_structures_mesh": 0.0, "parting_N11–Si16_Å": 2.83, "bonded": "N to 1 Ni (×2); Si to 3 Ni and 1 Si"}, "after": {"eV_against_the_top_on_the_structures_mesh": -0.28, "parting_N11–Si16_Å": 4.35, "bonded": "N to 1 Ni (×2); Si to 4 Ni and 3 Si"}}, "at_the_top": {"bonds_to_the_slab_Å": {"N5–Ni(s)": [1.91], "N11–Ni(s)": [1.96], "Si16–Ni(s)": [2.22, 2.24, 2.85], "Si16–Si(s)": [2.48]}, "own_bonds_Å": {"C1–N5": 1.47, "N5–C6": 1.33, "C6–C7": 1.51, "C6–N11": 1.35, "N11–C12": 1.47, "Si16–I17": 2.53}, "bader_charge_e": -0.08, "bader_charges_e": {"C1": 0.32, "N5": -1.1, "C6": 1.01, "C7": 0.01, "N11": -1.09, "C12": 0.32, "Si16": 0.73, "I17": -0.42}, "work_function_eV": {"clean": 4.95, "with_it": 4.22}, "d_band_centre_of_the_bonded_atoms_when_clean_eV": -1.52, "largest_move_of_a_slab_atom_Å": 0.57, "wavenumbers_cm-1": "123i 21 29 62 85 93 100 104 127 193 206 233 240 256 284 304 364 393 446 514 556 626 813 962 1001 1018 1068 1081 1102 1120 1136 1333 1348 1375 1400 1412 1429 1432 1444 1450 1466 1483 2896 2900 2947 2960 2968 3000 3013 3033 3065", "structure_Å": "C1 0.00 0.00 2.63; H2 -0.63 -0.87 2.88; H3 0.25 0.54 3.56; H4 -0.60 0.67 2.00; N5 1.20 -0.39 1.89; C6 2.17 -1.05 2.53; C7 2.00 -1.36 4.00; H8 0.94 -1.49 4.25; H9 2.53 -2.28 4.27; H10 2.40 -0.54 4.62; N11 3.32 -1.41 1.92; C12 4.40 -1.94 2.76; H13 4.24 -3.00 3.01; H14 4.52 -1.37 3.69; H15 5.34 -1.87 2.21; Si16 4.32 0.98 0.77; I17 5.09 1.85 3.02; Ni(s) 1.19 0.19 0.07; Ni(s) 3.61 -2.01 0.07; Ni(s) 4.88 1.71 -1.92; Si(s) 3.21 -0.06 -1.20; Ni(s) 5.49 -0.32 -0.60; Ni(s) 2.86 2.13 -0.48"}}, "doubts": ["Some of these results are doubtful; see the notes after them."], "notes_on_the_results": {"doubts": ["SiI* is 0.16 eV higher in rev-vdW-DF2 in the lowest pose found with no bond past the usual limit."]}, "run_times": ["a search for a fragment's poses with the learned potential PET-MAD (89 atoms): 966 s on 16 vCPUs (AMD EPYC).", "a search for a step's saddles with the learned potential PET-MAD (89 atoms): 550 s on 16 vCPUs (AMD EPYC).", "rev-vdW-DF2 search for a saddle and its ends in our DFT code, with the learned potential PET-MAD choosing the steps (89 atoms): 835 s on 16 vCPUs (AMD EPYC).", "rev-vdW-DF2 relaxation of a slab in our DFT code (72 atoms): 23 s on 16 vCPUs (AMD EPYC).", "rev-vdW-DF2 single point on a slab in our DFT code, with a search for lower electronic states, 3 runs (72 to 89 atoms): 17 to 784 s each on 16 vCPUs (AMD EPYC, Intel Xeon).", "r²SCAN+rVV10 single point on a slab in our DFT code, with a search for lower electronic states, 2 runs (72 to 89 atoms): 100 to 175 s each on 16 vCPUs (AMD EPYC).", "optB88-vdW single point on a slab in our DFT code, with a search for lower electronic states, 2 runs (72 to 89 atoms): 37 to 54 s each on 16 vCPUs (AMD EPYC).", "RPBE single point on a slab in our DFT code, with a search for lower electronic states, 2 runs (72 to 89 atoms): 30 to 42 s each on 16 vCPUs (AMD EPYC).", "searches for saddles and their ends with a learned potential, and not DFT (89 atoms): 31 s on one shared H100.", "rev-vdW-DF2 force constants of an adsorbate by finite differences in our DFT code, 3 runs (89 atoms): 644 to 774 s each on 16 vCPUs (Intel Xeon)."]}